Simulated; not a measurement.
{"material": "amorphous SiO₂/largely crystalline HfO₂ with an oxide layer of 50% Be and 50% Ga", "family": "dipole layers between amorphous silica and largely crystalline hafnia", "design": {"dopant": "Be", "codopant": "Ga", "share": 50}, "added_cations_1e14_per_cm2": {"Be": 3.63, "Ga": 3.63}, "method": "Learned potentials made this structure. NEP89 quenched the two films, and PET-MAD relaxed them, and then, with every mass set to 25 u, melted the middle of the stack at 5000 K, held it at 3200 K for 4.5 ps, cooled it to 1400 K in 9 ps and then to 100 K, and relaxed it. r²SCAN at 500 eV (PAW, Γ point, dipole correction) then relaxed it for up to 12 steps, towards 0.12 eV/Å. Atoms tagged 0 stayed where the potentials put them, and those tagged 2 moved as one body. The undoped stacks' and crystalline oxides' values were calculated beforehand in the DFT code, with the same PAW files. A threshold shift is the vacuum step of a blank, which is the same stack with a layer of HfO₂, less this stack's.", "check_against_measurements": "This method missed its check: for six elements, differences between mean shifts were 0.32 V off, where 0.25 was allowed and predicting no change gives 0.44. That supports a large change's direction, and not its size. The other quantities are unchecked. No measured shift was compared for Be. No measured shift was compared for Ga.", "limits": "There is no silicon channel, gate metal or fixed charge, and the layer was put at the interface by hand. The potentials have no explicit long-range electrostatics. PET-MAD's energies favour large dipoles more than r²SCAN's do, so it probably exaggerates differences between layers. The slab's free faces can set its gap. The melt's height is fixed by an assumed volume for each oxide, which the added thickness mostly repeats.", "note": "This is one small glass. Its step scatters from glass to glass by 0.6 to 1.2 V, depending on the layer, so only the mean of many is a prediction. A state's shares are as the DFT code divides it among the atoms, and another division would give other shares.", "zero_of_the_shifts": "The blank only adds HfO₂ to HfO₂, which should shift nothing, yet its vacuum step lies 0.26 ± 0.05 V from that of the stack with no layer, for an unknown cause. So the zero of these shifts is unsure by about that much, and those from the blank were mostly more negative than the measured ones.", "threshold_shift_of_all_cells_V": {"mean": 0.03, "standard_error": 0.076, "cells": 126, "mean_from_the_stack_with_no_layer": 0.293}, "r2SCAN": {"vacuum_step_hafnia_less_silica_eV": -1.122, "slab_gap_eV": 4.328, "highest_filled_state_shares": {"O": 0.94, "Si": 0.0, "Hf": 0.04, "Ga": 0.01, "Be": 0.0}, "lowest_empty_state_shares": {"O": 0.44, "Si": 0.01, "Hf": 0.5, "Ga": 0.05, "Be": 0.01}, "threshold_shift_V": -0.568, "largest_force_left_eV_per_angstrom": 0.096, "dopants": {"Be": {"effective_coordination_number": 3.11, "oxygen_bond_angstrom": 1.578, "share_of_its_oxygens_on_Si": 0.42, "share_of_its_oxygens_on_Hf": 0.67}, "Ga": {"effective_coordination_number": 4.2, "oxygen_bond_angstrom": 1.875, "share_of_its_oxygens_on_Si": 0.19, "share_of_its_oxygens_on_Hf": 0.69}}, "Si_O_Si_bridges": 39, "oxygens_on_one_Si": 18, "O_O_bonds": 0}, "structure_from_the_learned_potentials": {"cell_angstrom": [10.5, 10.5, 28.0], "elements": "O O O O O O O O O Si O O Si Si O Si Si Si O O O O O O O Si O O O O O Si O O O O O O O O O O Si Si Si O Si O O O Si O O O Si Si O O Si Si Si O Si O Si Si O O Si O Si Si O Hf O O O O O O O Hf Hf O O O Hf Hf O Hf O O O Hf Hf O Hf O O O Hf O O O O O O Hf O O O O Hf O O Hf O Hf Hf O O O O Hf O Hf O O O O O Hf O Hf Hf O Hf Hf O Hf O Hf O O O Ga O Be Be Be O Be O O O O Ga O Ga O O Ga", "tags": "100100010010101110101101110110001101111000110010000000101110111110110000222121121221112121122211111112121211212221111122122112111222221221222122111111111111111111", "positions_angstrom": [[2.393, 2.415, 10.305], [7.977, 2.748, 6.847], [0.426, 9.484, 7.43], [5.075, 1.047, 14.422], [2.584, 2.646, 5.72], [4.185, 0.449, 6.181], [9.515, 9.741, 5.243], [1.666, 5.677, 9.919], [2.039, 4.202, 7.746], [7.746, 1.691, 8.043], [0.313, 9.3, 12.06], [6.371, 1.012, 7.586], [2.3, 1.024, 9.485], [0.568, 9.525, 5.803], [1.469, 2.361, 15.737], [5.274, 4.87, 9.613], [1.58, 5.325, 11.515], [9.56, 9.828, 8.217], [6.33, 10.415, 10.234], [1.297, 8.131, 5.306], [8.287, 6.192, 10.16], [3.645, 0.166, 9.801], [8.597, 4.931, 5.606], [6.832, 7.792, 11.898], [7.585, 2.074, 9.646], [1.969, 3.844, 15.416], [0.085, 3.268, 6.218], [5.935, 5.856, 14.849], [5.846, 5.547, 11.027], [8.351, 9.051, 7.462], [9.152, 0.88, 8.047], [5.559, 10.349, 6.839], [4.252, 2.182, 12.274], [0.291, 4.438, 11.939], [2.138, 6.81, 7.482], [0.896, 0.426, 10.06], [9.55, 9.232, 9.707], [6.848, 1.42, 12.343], [3.047, 4.497, 11.822], [9.245, 4.48, 8.19], [2.243, 1.184, 7.872], [7.773, 6.522, 7.557], [7.281, 6.289, 11.445], [5.243, 8.26, 11.948], [9.147, 3.828, 6.681], [1.614, 5.299, 5.423], [3.605, 3.065, 11.152], [8.038, 7.598, 5.22], [1.598, 0.23, 5.47], [6.657, 4.666, 8.817], [1.607, 3.85, 6.228], [4.051, 5.562, 8.74], [10.165, 6.702, 6.586], [6.602, 9.758, 5.699], [7.368, 0.989, 10.837], [1.216, 6.734, 6.146], [10.03, 0.17, 14.046], [5.003, 9.684, 12.656], [4.96, 9.731, 9.614], [2.69, 1.112, 6.303], [3.459, 7.691, 15.89], [1.555, 6.587, 12.488], [10.22, 10.144, 10.855], [4.745, 8.352, 10.399], [0.783, 9.744, 13.571], [8.066, 5.465, 8.737], [4.735, 3.421, 10.043], [8.889, 0.524, 11.401], [8.619, 6.443, 6.184], [5.19, 9.317, 8.071], [2.451, 5.576, 8.494], [8.099, 9.102, 5.85], [5.481, 3.901, 20.962], [4.012, 7.402, 22.35], [2.716, 2.155, 22.725], [4.251, 5.634, 19.043], [5.158, 9.151, 22.775], [6.856, 5.754, 19.202], [9.93, 10.46, 16.762], [8.011, 3.903, 20.772], [3.933, 9.118, 15.435], [6.598, 5.651, 21.253], [1.347, 2.155, 21.25], [4.126, 2.248, 19.138], [9.325, 5.448, 18.576], [7.844, 8.678, 15.109], [1.348, 9.153, 21.248], [0.755, 9.05, 17.306], [10.409, 2.151, 22.776], [0.426, 1.754, 17.365], [7.93, 9.514, 18.431], [2.717, 9.156, 22.722], [2.715, 5.658, 22.724], [4.011, 0.402, 22.352], [8.442, 3.528, 18.646], [4.148, 9.044, 18.904], [2.93, 4.01, 18.669], [8.865, 2.866, 13.899], [1.504, 2.41, 18.953], [3.318, 4.027, 14.583], [3.533, 0.376, 18.612], [2.761, 7.403, 20.765], [4.448, 7.01, 16.954], [5.156, 5.651, 22.775], [2.142, 7.654, 16.886], [7.966, 5.654, 22.729], [6.932, 1.961, 19.166], [4.369, 5.484, 13.72], [0.231, 3.904, 20.963], [9.904, 7.527, 17.342], [0.232, 7.404, 20.962], [10.41, 9.153, 22.775], [9.262, 7.403, 22.355], [0.726, 4.759, 14.806], [0.995, 8.413, 14.486], [5.684, 5.474, 17.544], [8.019, 5.586, 12.685], [9.581, 4.637, 13.528], [4.01, 3.901, 22.353], [8.012, 0.403, 20.771], [4.396, 7.11, 12.648], [7.968, 2.155, 22.73], [8.013, 7.402, 20.771], [10.441, 5.482, 16.811], [1.67, 5.719, 19.136], [6.599, 2.154, 21.255], [1.376, 8.869, 19.138], [5.083, 0.843, 17.144], [1.973, 0.245, 17.368], [2.761, 0.404, 20.766], [5.483, 0.404, 20.963], [9.264, 0.402, 22.354], [0.233, 0.403, 20.959], [1.347, 5.655, 21.249], [3.12, 7.305, 18.768], [5.158, 2.152, 22.78], [6.599, 9.153, 21.252], [8.326, 1.044, 13.858], [5.485, 7.402, 20.962], [9.261, 3.902, 22.357], [7.967, 9.156, 22.728], [8.3, 7.206, 18.637], [2.759, 3.904, 20.769], [10.409, 5.654, 22.778], [7.162, 6.901, 17.067], [8.159, 9.759, 16.552], [4.436, 3.868, 17.224], [1.726, 7.2, 13.829], [5.349, 1.424, 12.934], [8.126, 0.657, 19.154], [7.377, 0.764, 15.635], [5.773, 0.8, 15.754], [9.868, 3.553, 17.096], [2.154, 0.07, 13.477], [2.99, 6.681, 14.702], [9.048, 5.791, 15.253], [5.568, 2.47, 17.914], [1.919, 4.643, 16.889], [7.516, 6.888, 15.225], [9.29, 1.659, 18.694], [6.947, 3.772, 17.356], [3.831, 10.223, 13.996]]}, "structure_after_r2SCAN": {"cell_angstrom": [10.5, 10.5, 28.0], "elements": "O O O O O O O O O Si O O Si Si O Si Si Si O O O O O O O Si O O O O O Si O O O O O O O O O O Si Si Si O Si O O O Si O O O Si Si O O Si Si Si O Si O Si Si O O Si O Si Si O Hf O O O O O O O Hf Hf O O O Hf Hf O Hf O O O Hf Hf O Hf O O O Hf O O O O O O Hf O O O O Hf O O Hf O Hf Hf O O O O Hf O Hf O O O O O Hf O Hf Hf O Hf Hf O Hf O Hf O O O Ga O Be Be Be O Be O O O O Ga O Ga O O Ga", "tags": "100100010010101110101101110110001101111000110010000000101110111110110000222121121221112121122211111112121211212221111122122112111222221221222122111111111111111111", "positions_angstrom": [[2.385, 2.377, 10.308], [7.977, 2.748, 6.847], [0.426, 9.484, 7.43], [5.046, 0.984, 14.388], [2.584, 2.646, 5.72], [4.185, 0.449, 6.181], [9.515, 9.741, 5.243], [1.638, 5.678, 9.892], [2.039, 4.202, 7.746], [7.746, 1.691, 8.043], [0.301, 9.234, 12.036], [6.371, 1.012, 7.586], [2.294, 0.991, 9.483], [0.568, 9.525, 5.803], [1.458, 2.193, 15.669], [5.268, 4.857, 9.603], [1.548, 5.307, 11.48], [9.56, 9.828, 8.217], [6.333, 10.381, 10.215], [1.297, 8.131, 5.306], [8.288, 6.173, 10.167], [3.639, 0.136, 9.803], [8.597, 4.931, 5.606], [6.828, 7.761, 11.862], [7.581, 2.063, 9.649], [1.947, 3.679, 15.338], [0.085, 3.268, 6.218], [5.897, 5.661, 14.776], [5.842, 5.494, 11.033], [8.351, 9.051, 7.462], [9.152, 0.88, 8.047], [5.559, 10.349, 6.839], [4.289, 2.238, 12.261], [0.271, 4.406, 11.897], [2.138, 6.81, 7.482], [0.886, 0.393, 10.05], [9.54, 9.207, 9.695], [6.824, 1.391, 12.32], [3.028, 4.49, 11.767], [9.245, 4.48, 8.19], [2.243, 1.184, 7.872], [7.773, 6.522, 7.557], [7.275, 6.252, 11.45], [5.232, 8.2, 11.93], [9.147, 3.828, 6.681], [1.614, 5.299, 5.423], [3.599, 3.057, 11.118], [8.038, 7.598, 5.22], [1.598, 0.23, 5.47], [6.657, 4.666, 8.817], [1.607, 3.85, 6.228], [4.051, 5.562, 8.74], [10.165, 6.702, 6.586], [6.602, 9.758, 5.699], [7.356, 0.962, 10.827], [1.216, 6.734, 6.146], [10.031, 0.105, 14.016], [4.99, 9.63, 12.615], [4.953, 9.7, 9.619], [2.69, 1.112, 6.303], [3.472, 7.553, 15.814], [1.538, 6.573, 12.439], [10.216, 10.101, 10.848], [4.737, 8.306, 10.377], [0.78, 9.677, 13.547], [8.066, 5.465, 8.737], [4.711, 3.401, 9.988], [8.875, 0.478, 11.399], [8.619, 6.443, 6.184], [5.19, 9.317, 8.071], [2.451, 5.576, 8.494], [8.099, 9.102, 5.85], [5.407, 3.685, 20.862], [3.937, 7.186, 22.249], [2.642, 1.939, 22.624], [4.182, 5.425, 18.93], [5.084, 8.935, 22.674], [6.78, 5.557, 19.101], [9.888, 10.266, 16.675], [7.936, 3.687, 20.672], [3.949, 8.983, 15.365], [6.524, 5.435, 21.152], [1.273, 1.939, 21.149], [4.087, 2.045, 19.067], [9.253, 5.239, 18.512], [7.829, 8.484, 15.024], [1.274, 8.937, 21.147], [0.713, 8.852, 17.2], [10.335, 1.935, 22.676], [0.383, 1.551, 17.277], [7.885, 9.319, 18.334], [2.642, 8.94, 22.622], [2.64, 5.442, 22.623], [3.937, 0.186, 22.252], [8.392, 3.318, 18.553], [4.099, 8.843, 18.838], [2.891, 3.793, 18.577], [8.85, 2.768, 13.844], [1.45, 2.209, 18.862], [3.282, 3.908, 14.496], [3.496, 0.174, 18.532], [2.687, 7.187, 20.664], [4.437, 6.844, 16.874], [5.082, 5.435, 22.674], [2.145, 7.51, 16.793], [7.891, 5.438, 22.628], [6.88, 1.745, 19.065], [4.334, 5.351, 13.622], [0.157, 3.688, 20.862], [9.876, 7.323, 17.296], [0.158, 7.188, 20.861], [10.335, 8.937, 22.674], [9.188, 7.187, 22.254], [0.705, 4.603, 14.752], [0.983, 8.343, 14.465], [5.636, 5.275, 17.438], [8.005, 5.556, 12.696], [9.565, 4.542, 13.506], [3.936, 3.685, 22.252], [7.937, 0.187, 20.67], [4.407, 7.048, 12.644], [7.893, 1.939, 22.629], [7.938, 7.186, 20.67], [10.438, 5.285, 16.813], [1.583, 5.519, 19.016], [6.524, 1.938, 21.154], [1.312, 8.655, 19.041], [5.057, 0.632, 17.07], [1.931, 0.047, 17.3], [2.687, 0.188, 20.666], [5.409, 0.188, 20.862], [9.19, 0.186, 22.253], [0.158, 0.187, 20.858], [1.272, 5.439, 21.148], [3.07, 7.108, 18.679], [5.084, 1.936, 22.679], [6.525, 8.937, 21.152], [8.319, 0.948, 13.8], [5.411, 7.186, 20.861], [9.187, 3.686, 22.256], [7.893, 8.94, 22.627], [8.236, 7.004, 18.548], [2.684, 3.688, 20.668], [10.334, 5.438, 22.677], [7.124, 6.691, 16.968], [8.12, 9.574, 16.46], [4.396, 3.646, 17.132], [1.73, 7.137, 13.797], [5.339, 1.43, 12.937], [8.071, 0.437, 19.057], [7.357, 0.595, 15.554], [5.76, 0.652, 15.693], [9.84, 3.355, 17.034], [2.157, -0.014, 13.433], [2.977, 6.557, 14.629], [9.036, 5.622, 15.235], [5.526, 2.269, 17.828], [1.909, 4.462, 16.813], [7.493, 6.695, 15.135], [9.241, 1.449, 18.615], [6.91, 3.567, 17.257], [3.828, 10.134, 13.966]]}, "run_times": ["melt and quench of 2 cells with the learned potential PET-MAD, 64 runs (162 atoms): 2,162 to 5,181 s each on 4 vCPUs (AMD EPYC, Intel Xeon).", "r²SCAN relaxation, 127 runs (162 atoms): 99 to 544 s each on 16 vCPUs (AMD EPYC, Intel Xeon).", "HSE06 single point, 4 runs (162 atoms): 390 to 727 s each on 16 vCPUs (AMD EPYC, Intel Xeon)."]}